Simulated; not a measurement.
{"formula": "RbZn4(BO3)3", "space_group": "P2/c", "property": "point defect", "of": {"defect": "F on O's site", "site": ["O", "4g", 0.0436, 0.2525, 0.8914]}, "method": {"name": "HSE06 supercell at one k-point, with the atoms held where r²SCAN left them after a search in PBEsol, and corrected for its size", "program": "VASP 6.6.1, with our DFT code for the band gap and the permittivities, and pydefect 0.10.1 for the correction"}, "notes": ["Only the nearest neighbours are listed, so longer bonds may be left out.", "The remaining notes are on the crystal's structure and ground state.", "The gap in r²SCAN is typically 20 to 30% too narrow, by our tests."], "caution": "Some of these results are doubtful; see the notes after them.", "values": {"host_band_gap_eV": 4.76, "stable_charges": null, "transition_levels": [{"charges": "+1/-1", "above_valence_band_eV": null, "below_conduction_band_eV": null}]}, "structure": {"cell": {"a": 6.854, "b": 5, "c": 12.696, "beta": 92.46}, "sites": [["Rb", "2e", 0, 0.2289, 0.25], ["Zn", "4g", 0.209, 0.3348, 0.5609], ["Zn", "4g", 0.487, 0.1494, 0.1246], ["B", "2f", 0.5, 0.6538, 0.25], ["B", "4g", 0.1897, 0.1531, 0.9535], ["O", "2f", 0.5, 0.3773, 0.25], ["O", "4g", 0.0436, 0.2525, 0.8914], ["O", "4g", 0.2628, 0.1057, 0.4381], ["O", "4g", 0.2737, 0.2956, 0.0378], ["O", "4g", 0.4065, 0.2087, 0.669]], "relaxed_in": "r²SCAN", "starting_structure": "a measured one from the Crystallography Open Database"}, "ground_state": {"method": "r²SCAN", "program": "our DFT code", "energy_above_hull_meV_per_atom": 4, "magnetic_order": "none"}, "notes_on_the_results": {"notes": ["Charges from +1 to −1 were calculated, in a supercell of 68 atoms whose images lie 8.5 Å apart. There, at one mean-value k-point, away from Γ, VASP relaxed 13 defect structures with PBEsol, and then, with r²SCAN, the best at each charge that the defect held. A relaxation stops, often at its first step in the second functional, once it is predicted to gain under 4 meV more in the first or 8 meV in the second, and that gain is counted. One that runs out of steps may have up to 50 meV left. The size correction (after Kumagai and Oba) uses a static permittivity of 6.7 to 8.2 by axis. Of three sites it is on the one that is lowest at a charge of +1, by 0.48 and 0.71 eV in PBEsol. Its other charges were started only there, and on another site its levels may differ. Of the five sites that O has, only three were calculated.", "VASP then ran HSE06 on four of the defect's structures and on the perfect cell, with the atoms held. Those are the states that were stable in r²SCAN or might become so, and the hybrid hasn't tested any other charge. The valence-band top is the perfect cell's highest level, moved by r²SCAN's step from its k-point to the true top, and the gap of 4.8 eV is HSE06's by our DFT code.", "As the Fermi level rises through the gap, the defect's charge seems to go from +1 to −1. (+1/−1) isn't settled: at a charge of 0, the study in r²SCAN, with self-interaction taken out, traps its electron, and the hybrid binds it less than that study does, and by under 0.6 eV if at all, on a structure from that study. Whatever that state's energy, the charges +1 and −1 cross 3.97 eV above the valence-band top and 0.80 eV below the conduction-band bottom, so the donor level is at least that deep. The charge of −1 may not be stable at all, since the state at a charge of 0 may lie lower.", "Counting from the valence-band top, the study from r²SCAN's energies, in the same gap, has (+1/−1) at 3.84 eV.", "At a charge of +1, it has 1 B at 1.41 Å, where O had 1 B at 1.34 Å and 1 Zn at 1.90 Å (of which 1 Zn is now 2.27 Å away). At a charge of −1, it has 1 B at 1.47 Å, where O had 1 B at 1.34 Å and 1 Zn at 1.90 Å (of which 1 Zn is now 2.94 Å away), and lies 1.5 Å off the site.", "These further numbers aren't settled. A state at a charge of 0 isn't counted, since a carrier is bound less than in r²SCAN with its self-interaction taken out. If it is counted, then by HSE06's own states, at +1, 0 and −1, the metastable (+1/0) lies 0.56 eV below the conduction-band bottom.", "HSE06 often makes so wide a gap too narrow, by a few tenths of an eV or, in the widest, by over 2 eV, so levels may lie further from one edge or both than is given, and one just inside the true gap may be missed."], "on_the_method": {"known_error": "Twenty donors' levels were 0.13 eV from measured ones on average, but the eight deeper than 0.1 eV were 0.3 off and the worst 1.2."}}, "run_times": {"this_property": ["Our DFT code, r²SCAN single point (34 atoms, 24 k-points): 45 s on 4 vCPUs (Intel Xeon).", "Our DFT code, HSE06 single point with band energies (34 atoms, 18 k-points, bands at 1 k-point): 2.6 min on 16 vCPUs (Intel Xeon).", "Our DFT code, r²SCAN single point with band energies (34 atoms, 50 k-points, bands at 4 k-points): 18 s on 16 vCPUs (Intel Xeon).", "Our DFT code, r²SCAN DFPT Γ-point phonons, permittivity and Born charges with their ground state (34 atoms, 24 k-points, further k-points of its own for the field's response): 3.3 min on 16 vCPUs (Intel Xeon).", "pydefect, finite-size charge corrections, 17 runs: 2 to 4 s each on 4 vCPUs, summing to 44 s.", "Its runs, timed or not, include those on the perfect crystal, and the semilocal search for the defect's structures."]}}